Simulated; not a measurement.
{"formula": "K3Li(SeO4)2", "space_group": "P-3m1", "property": "spin–orbit splittings at the band edges", "method": {"name": "r²SCAN with spin–orbit coupling", "program": "dft", "known_error": "In our tests on 11 semiconductors with no atom heavier than tellurium, r²SCAN's split-off energies were typically 5% under the measured ones (in Carrier and Wei, arXiv:cond-mat/0403409), while its gaps are usually too narrow, and its spin splittings have had only one test against measurement (Sakano et al., arXiv:1205.3005)."}, "notes": ["The bands, and so the gap, were made self-consistent with spin–orbit coupling, with no atom moved.", "The crystal has an inversion, which with time reversal keeps every level twofold, so no band's spins are split.", "The remaining notes are on the crystal's structure and ground state.", "The gap in r²SCAN is typically 20 to 30% too narrow, by our tests."], "structure": {"cell": {"a": 5.71, "c": 7.393}, "sites": [["K", "1a", 0, 0, 0], ["K", "2d", "1/3", "2/3", 0.3348], ["Li", "1b", 0, 0, 0.5], ["Se", "2d", "1/3", "2/3", 0.7671], ["O", "2d", "1/3", "2/3", 0.9873], ["O", "6i", 0.1771, 0.8229, 0.6871]], "relaxed_in": "r²SCAN", "starting_structure": "a calculated one from the Open Quantum Materials Database"}, "values": {"r²SCAN_gap_without_the_coupling_eV": 4.7, "r²SCAN_gap_with_the_coupling_eV": 4.71, "valence_top_at": "Γ", "conduction_bottom_at": "Γ", "valence_spin_splitting_meV": 0, "valence_spin_splitting_coefficient_α_eV_Å": 0, "conduction_spin_splitting_meV": 0, "conduction_spin_splitting_coefficient_α_eV_Å": 0}, "ground_state": {"method": "r²SCAN", "program": "dft", "energy_above_hull_meV_per_atom": 25, "magnetic_order": "none"}, "notes_on_the_results": {"notes": ["Without the coupling, neither edge is a threefold level that lies clear of the other bands, so no split-off energy is given."]}, "run_times": {"this_property": ["r²SCAN+SOC single point with band energies (14 atoms, 48 k-points, with a search for the band edges over many further k-points): 9 s on 16 vCPUs (Intel Xeon)."]}}